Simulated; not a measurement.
{"formula": "CuZnP2O7", "space_group": "P2_1/c", "property": "orbital make-up of the electronic states", "method": {"name": "r²SCAN+U (U = 3 eV on Cu), with Löwdin's projections of the states", "program": "our DFT code", "known_error": "In our tests on eleven compounds of Cr to Ni, VASP's U, which acts on other orbitals than our DFT code's, gave the d states 1 to 9 points more of the valence edge, in one made the lowest empty state another band's, and moved the d states' centre up by up to 0.4 eV and the anion's p down by up to 0.6 in the five where those were compared, while another choice of orbitals often changes a share by 10 to 60% of itself."}, "notes": ["Our DFT code projects the states on free atoms' orbitals, made orthogonal by Löwdin's method, and our own script averages over energy, so counts and shares are approximate.", "A shell's centre is the mean energy of the middle 80% of its filled states, over all its element's atoms, and its marks are the means around their 10% and 90% points. Its count includes its share of the bonds, so a formally empty shell has one too.", "What a shell has below the lowest energy that is counted, as in the 2s bands of N, O and F, is left out, so its count can be short.", "In our tests against measurement (in arXiv:1505.05245 and arXiv:2007.11150), r²SCAN put the d states of Zn and Cd 1.6 to 3.2 eV too high.", "Energies are from the valence-band top, and states are counted down to −12 eV, or −17 for Zn 3d. A shell may have gaps between its marks, so its centre is a mean and needn't be a level. Weight in a distant band can pull a mark far out, and the centre too.", "The U lowers the filled states of the shell that it acts on and raises the empty ones, so these figures depend on its size.", "The shares of the highest filled and the lowest empty state are means over any states that are degenerate with them. Those within 0.3 eV can differ, since a flatter band nearby can outweigh that state.", "The rest of the states lies in shells that aren't named, such as most elements' outer s, or in no orbital, as between the atoms. Most metals' empty p shells aren't projected on, so their neighbours' counts and shares take in part of that weight.", "The remaining notes are on the crystal's structure and ground state.", "In our tests on ten oxides and oxychlorides of divalent Cu, the gap in r²SCAN with a U missed measured ones by 0.4 eV on average, and was from 1.0 too narrow to 0.4 too wide.", "r²SCAN+U can choose the wrong magnetic order, or give one to a crystal that really has none."], "caution": "The crystal's structure or ground state is in some doubt; see the notes after the results.", "values": {"filled_shells": {"Cu 3d": {"electrons_per_atom": 9.2, "centre_eV": -3.13, "lower_mark_eV": -5.5, "upper_mark_eV": -1.2}, "Zn 3d": {"electrons_per_atom": 10.0, "centre_eV": -3.84, "lower_mark_eV": -5.3, "upper_mark_eV": -1.9}, "P 3p": {"electrons_per_atom": 1.1, "centre_eV": -5.66, "lower_mark_eV": -9.4, "upper_mark_eV": -2.2}, "O 2p": {"electrons_per_atom": 5.1, "centre_eV": -3.26, "lower_mark_eV": -7.2, "upper_mark_eV": -0.6}}, "shares_within_0.3_eV_of_the_valence_band_top_percent": {"O 2p": 84, "Cu 3d": 8, "Zn 3d": 5, "the rest": 2}, "shares_within_0.3_eV_of_the_conduction_band_bottom_percent": {"Cu 3d": 72, "O 2p": 21, "P 3p": 1, "the rest": 6}, "shares_of_the_highest_filled_state_percent": {"O 2p": 82, "Cu 3d": 8, "Zn 3d": 8, "the rest": 2}, "shares_of_the_lowest_empty_state_percent": {"Cu 3d": 73, "O 2p": 19, "P 3p": 2, "the rest": 6}}, "structure": {"cell": {"a": 6.901, "b": 8.23, "c": 9.053, "beta": 111.91}, "sites": [["Cu", "4e", 0.2133, 0.0596, 0.3399], ["Zn", "4e", 0.2642, 0.0657, 0.8932], ["P", "4e", 0.0443, 0.7266, 0.9732], ["P", "4e", 0.447, 0.7333, 0.2623], ["O", "4e", 0.0014, 0.5881, 0.8527], ["O", "4e", 0.0673, 0.6105, 0.405], ["O", "4e", 0.1205, 0.235, 0.4508], ["O", "4e", 0.2566, 0.6714, 0.1091], ["O", "4e", 0.3696, 0.2413, 0.295], ["O", "4e", 0.3994, 0.605, 0.8166], ["O", "4e", 0.4808, 0.5981, 0.3842]], "relaxed_in": "r²SCAN+U (U = 3 eV on Cu)", "starting_structure": "a calculated one from the Alexandria database"}, "ground_state": {"method": "r²SCAN+U", "program": "our DFT code", "energy_above_hull_meV_per_atom": 0, "magnetic_order": "antiferromagnetic"}, "notes_on_the_results": {"notes": ["The remaining notes are on the crystal's structure and ground state.", "The electrons with a U may settle in several states, and this is the lowest that a search found in this cell."]}, "run_times": {"this_property": ["Our DFT code, r²SCAN+U single point with density of states (44 atoms, 36 k-points, 441-point k-mesh for the density of states, spin-polarised): 12 min on 16 vCPUs (Intel Xeon)."]}}